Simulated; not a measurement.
{"formula": "Ag2Ga2GeO6", "space_group": "C2/m", "property": "band gap under pressure", "method": {"name": "r²SCAN, from cells of slightly less and more volume with the shape and atoms relaxed, at 0 K", "program": "dft", "known_error": "In our tests of r²SCAN on nine mostly stiff crystals without moments, the gap's dE/d ln V was on average 1.0 eV from the measured one and its dE/dP 7 meV per GPa, though a soft crystal's error per GPa can be many times that."}, "notes": ["The remaining notes are on the crystal's structure and ground state.", "r²SCAN puts Cu's and Ag's filled d levels too high, so such a compound's gap is typically 0.8 to 1.5 eV too narrow, and can close."], "values": {"gap_slope_with_pressure_meV_per_GPa": 23.5, "gap_slope_with_log_volume_eV": -2.85, "least_direct_gap_slope_with_log_volume_eV": -2.14, "hydrostatic_bulk_modulus_GPa": 121}, "structure": {"cell": {"a": 5.076, "b": 8.806, "c": 6.344, "beta": 101.43}, "sites": [["Ag", "4g", 0, 0.1659, 0], ["Ga", "4h", 0, 0.3377, 0.5], ["Ge", "2c", 0, 0, 0.5], ["O", "4i", 0.3538, 0, 0.6552], ["O", "8j", 0.1175, 0.1634, 0.3379]], "relaxed_in": "r²SCAN", "starting_structure": "a calculated one from the Alexandria database"}, "ground_state": {"method": "r²SCAN", "program": "dft", "energy_above_hull_meV_per_atom": 53, "band_gap_eV": 1.43, "magnetic_order": "none"}, "notes_on_the_results": {"notes": ["With 2% less and more volume (steps of 0.02 in ln V), and the shape and atoms relaxed, the pressure changes by +2.42 and −2.42 GPa, which is a bulk modulus of 121 GPa. Each 1% of volume changes a by 0.31%, b by 0.31% and c by 0.59%, and the angles too.", "The r²SCAN gap changes by +57 meV when squeezed and by −57 meV when stretched, so dE/d ln V is −2.85 eV and dE/dP is 23.5 meV per GPa.", "The least direct gap changes by +44 meV when squeezed and by −42 meV when stretched, so its dE/d ln V is −2.14 eV and its dE/dP is 17.7 meV per GPa."]}, "run_times": {"this_property": ["r²SCAN relaxation in a fixed cell, 9 runs (11 atoms, 300 k-points): from 11 s to 17 s (both of those: 4 steps) on 16 vCPUs (AMD EPYC), summing to 2.1 min.", "r²SCAN single point with band energies, 3 runs (11 atoms, 80 k-points): from 11 s to 12 s (both of those: bands at 64 k-points) on 4 vCPUs (AMD EPYC), summing to 34 s.", "Together these used 35 vCPU-minutes."]}}